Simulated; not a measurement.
{"formula": "KNbF6", "space_group": "P4_2/mcm", "property": "Seebeck coefficient against doping and temperature", "of": {"carriers": "electrons"}, "method": {"name": "Boltzmann equation at a constant relaxation time, on HSE06's bands with spin–orbit coupling, as our own script fitted them to its levels and r²SCAN's", "program": "The DFT code and BoltzTraP2 26.3.1", "known_error": "In our only tests with gaps over 1 eV in r²SCAN, on three oxides and TiCoSb, whose gaps reach 2.2 eV, it fell short of all 14 measured coefficients, typically by a third. Our checks add no k-points between the lines that a note describes, so a value can occasionally be off by several times what they show, above all where many bands cross near an edge, as in a supercell."}, "notes": ["Each mass is that of one parabolic band with as many electrons and the same conductivity or Seebeck coefficient.", "The values without an axis are for grains of all orientations side by side.", "While one sign of carrier conducts, the coefficient depends on how the relaxation time changes with energy, and not on its length. The second set of values has scattering in proportion to the density of states, which in doped crystals missed measurements by more, nearly always falling short, and sometimes had the wrong sign.", "Doping only moves the Fermi level in the static crystal's bands, which is crude at 10²¹ per cm³. Phonon drag and polarons are left out, and whether the crystal can be so doped or so heated isn't calculated.", "The remaining notes are on the crystal's structure and ground state.", "The gap of a halide in r²SCAN is typically 25 to 35% too narrow, by our tests."], "caution": "Some of these results are doubtful; see the notes after them.", "structure": {"cell": {"a": 5.262, "c": 9.673}, "sites": [["K", "2b", 0, 0, 0.25], ["Nb", "2c", 0.5, 0.5, 0], ["F", "4i", 0.2429, 0.2429, 0], ["F", "8o", 0.3181, 0.3181, 0.362]], "relaxed_in": "r²SCAN", "starting_structure": "a calculated one from the Materials Project"}, "values": {"net_doping_per_cm3": [1e+18, 1e+19, 1e+20, 1e+21], "seebeck_coefficient_microvolt_per_K": {"300 K": [-853, -655, -456, -256], "600 K": [-877, -679, -480, -280], "900 K": [-889, -691, -492, -292]}, "seebeck_coefficient_with_scattering_by_density_of_states_microvolt_per_K": {"300 K": [-851, -653, -454, -254], "600 K": [-875, -677, -478, -278], "900 K": [-887, -689, -490, -290]}, "seebeck_coefficient_by_axis_microvolt_per_K": {"a": {"300 K": [-844, -645, -446, -246], "600 K": [-867, -669, -470, -270], "900 K": [-880, -681, -482, -282]}, "c": {"300 K": [-889, -690, -492, -291], "600 K": [null, null, null, null], "900 K": [null, null, null, null]}}, "conductivity_over_relaxation_time_1e18_per_ohm_m_s": {"300 K": [0.00043, 0.0043, 0.043, 0.41], "600 K": [0.00022, 0.0022, 0.022, 0.21], "900 K": [0.00014, 0.0014, 0.014, 0.14]}, "conductivity_over_relaxation_time_by_axis_1e18_per_ohm_m_s": {"a": {"300 K": [0.00051, 0.0051, 0.051, 0.48], "600 K": [0.00024, 0.0024, 0.024, 0.23], "900 K": [0.00015, 0.0015, 0.015, 0.14]}, "c": {"300 K": [0.00028, 0.0028, 0.028, 0.27], "600 K": [null, null, null, null], "900 K": [null, null, null, null]}}, "fermi_level_above_the_conduction_band_bottom_eV": {"300 K": [-0.22, -0.17, -0.1, -0.04], "600 K": [-0.48, -0.36, -0.25, -0.12], "900 K": [-0.75, -0.57, -0.39, -0.21]}, "conductivity_mass_in_electron_masses": {"300 K": [65, 65, 66, 69], "600 K": [130, 130, 130, 130], "900 K": [200, 200, 200, 210]}, "seebeck_mass_in_electron_masses": {"300 K": [16, 16, 16, 15], "600 K": [9.8, 9.8, 9.7, 9.3], "900 K": [7.1, 7.1, 7.1, 6.8]}, "highest_power_factor_over_relaxation_time_1e10_W_per_m_K2_s": {"300 K": 2.7, "600 K": 1.7, "900 K": 1.2}, "doping_at_that_power_factor_per_cm3": {"300 K": 1e+21, "600 K": 1e+21, "900 K": 1e+21}, "seebeck_coefficient_at_that_power_factor_microvolt_per_K": {"300 K": -256, "600 K": -280, "900 K": -292}, "gap_of_these_bands_eV": 7.57}, "ground_state": {"method": "r²SCAN", "program": "dft", "energy_above_hull_meV_per_atom": 0, "magnetic_order": "none"}, "notes_on_the_results": {"notes": ["The electrons are so heavy that they may hop rather than move in bands, which the calculation assumes.", "The bands are r²SCAN's, corrected by a fit to HSE06's own levels at 28 k-points. Near the edges the fit misses a point that is left out of it by about 1 meV, on average.", "The bands have a gap of 7.57 eV, against a gap of 6.09 eV in r²SCAN with spin–orbit coupling.", "Within 0.3 eV of their bottom, the conduction bands have minima at M (one valley), at A (one valley), at X (one valley, 0.06 eV higher), at R (one valley, 0.08 eV higher) and further off at other points. Valleys with a barrier of under 15 meV between them count as one. Where two bands cross, the interpolation can make the crossing look like a valley.", "The sums count the calculated bands' states within 1.2 eV of the band edges, with BoltzTraP2's limit on the Fermi function's argument (fd._FD_XMAX) set to 60. For the second set, our script finds the mean squared velocity at each energy in bins of 0.005 meV, on up to eight randomly shifted k-meshes.", "BoltzTraP2 interpolated the bands from 84 k-points that symmetry leaves distinct, and misses further points near the edges by about 1 meV. The crystal's lattice planes lie up to 9.7 Å apart, so each k-point near a band edge was put on a line of 12 across the zone, at right angles to those planes. As a check, the sums were repeated with lines of half as many, and with a Fourier series that is smoother from one line to the next, each time with other random shifts. That changes the given tables of Seebeck coefficients and conductivities by 5% or less, with a coefficient's size taken as at least 86 μV/K and at most 500. Any that it changes by over 5%, or doesn't give, is null, as is an axis's coefficient wherever its conductivity is. So is any mass or power factor that rests on one, or itself changes by over 10%, or whose best doping isn't settled.", "The highest power factor is sought among the dopings of 10¹⁷ to 10²¹ per cm³ that give the coefficient the carriers' own sign, and leave the Fermi level within 0.5 eV of the gap. At 300, 600 and 900 K it is still rising at one of those limits.", "The remaining notes are on the crystal's structure and ground state.", "The crystal's relaxation began in space group P-4c2 with 16 atoms in the primitive cell, and ended within 0.03 Å of the higher symmetry of space group P4_2/mcm."]}, "run_times": {"this_property": ["r²SCAN+SOC single point with band energies, 4 runs (16 atoms, 36 k-points): from 9 s (bands at 4 k-points) to 16 s (bands at 40 k-points) on 16 vCPUs (AMD EPYC), summing to 46 s.", "Gaussian-process model of a hybrid's correction to the bands, 3 runs: 1 to 2 s each on 4 vCPUs (Intel Xeon), summing to 5 s.", "HSE06+SOC single point with band energies, 2 runs (16 atoms, 18 k-points, light settings): 43 s (bands at 4 k-points) and 1.9 min (bands at 18 k-points) on 16 vCPUs (AMD EPYC).", "r²SCAN+SOC single point with band energies (16 atoms, 36 k-points, bands at 66 k-points): 38 s on 16 vCPUs (Intel Xeon).", "BoltzTraP2, band interpolation and Boltzmann transport, 3 runs (16 atoms, 28 bands): from 38 s (84 irreducible k-points) to 61 s (48 irreducible k-points) on 4 vCPUs (AMD EPYC), summing to 2.6 min.", "BoltzTraP2, band interpolation and search for valleys (16 atoms, 28 bands, 24 irreducible k-points): 3 s on 4 vCPUs (AMD EPYC).", "Together these used 75 vCPU-minutes."]}}